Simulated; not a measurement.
{"formula": "TiSbS4", "space_group": "C2/m", "property": "Bader charges", "method": {"name": "r²SCAN+rVV10, with Bader's analysis of the density", "program": "our DFT code", "known_error": "In our tests on over 100 crystals, our DFT code's and VASP's mean charges of an element differed by 0.01 e in the median, and by about 0.3 e at most, in perchlorates, where our DFT code's match a calculation with all the electrons."}, "notes": ["Sites are numbered by element in the order of the structure's list, and are given only where an element's atoms differ by 0.05 e or more.", "A Bader charge is not an oxidation state: in a salt it's usually smaller, and in an alloy it also counts how the atoms share the space.", "Our own script averages the atoms' charges, and gives any maximum of the density on a bond between two like atoms of a non-metal or metalloid to those atoms.", "Electrons between the atoms, as in an electride, count as an atom's unless the density has a maximum there.", "The values leave out spin–orbit coupling."], "structure": {"cell": {"a": 13.272, "b": 3.556, "c": 6.297, "beta": 118.79}, "sites": [["Ti", "2a", 0, 0, 0], ["Sb", "2d", 0, 0.5, 0.5], ["S", "4i", 0.1244, 0, 0.4383], ["S", "4i", 0.381, 0, 0.0369]], "relaxed_in": "r²SCAN+rVV10", "starting_structure": "a calculated one from the Alexandria database"}, "values": {"mean_charges_e": {"Ti": 1.86, "Sb": 1.55, "S": -0.85}, "charges_of_unlike_sites_e": {"S1": -0.81, "S2": -0.9}, "mean_basin_volumes_Å3": {"Ti": 9.0, "Sb": 16.1, "S": 26.3}}, "ground_state": {"method": "r²SCAN+rVV10", "program": "our DFT code", "energy_above_hull_meV_per_atom": 54, "magnetic_order": "none"}, "run_times": {"this_property": ["Our DFT code, r²SCAN+rVV10 single point with Bader charges (6 atoms, 768 k-points): 11 s on 16 vCPUs (AMD EPYC)."]}}